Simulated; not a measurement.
{"formula": "BaSb2", "space_group": "P2_1/m", "property": "vacancy", "of": {"defect": "Ba vacancy", "charge": 0}, "method": {"name": "r²SCAN+rVV10 supercell, relaxed in a fixed cell", "program": "dft", "known_error": "In 25 pure metals the vacancy's energy was 0.3 eV from the measured one on average and up to 1.1 eV off; no alloy or metallic compound was checked, and of magnetic compounds only two oxides, whose O vacancies were 0.3 and 0.9 eV too high."}, "notes": ["It is in a supercell of 48 atoms that repeats every 12.6 Å.", "Its cell was run without spin, so no moment was looked for. The defect shifts the Fermi level of so small a cell, so the energy can lie 0.5 eV above a lone defect's.", "In the compound the chemical potential of Ba is at most its element's, and wherever it is lower, the vacancy costs less by as much.", "The values leave out spin–orbit coupling."], "caution": "The crystal's structure or ground state is in some doubt; see the notes after the results.", "structure": {"cell": {"a": 5.194, "b": 4.388, "c": 9.469, "beta": 101.13}, "sites": [["Ba", "2e", 0.0859, 0.25, 0.2152], ["Sb", "2e", 0.4536, 0.25, 0.8965], ["Sb", "2e", 0.6704, 0.25, 0.4782]], "relaxed_in": "r²SCAN+rVV10", "starting_structure": "a calculated one from the Materials Project"}, "values": {"formation_energy_with_its_atom_put_in_its_element_eV": 3.58, "the_same_with_no_atom_moved_eV": 3.83, "element_as": "bcc Ba (space group Im-3m)", "change_of_net_moment_muB": null}, "ground_state": {"method": "r²SCAN+rVV10", "program": "dft", "energy_above_hull_meV_per_atom": 0, "magnetic_order": "none"}, "notes_on_the_results": {"notes": ["Relaxing moves the nearest atoms: 10 Sb by between 0.27 Å inwards and 0.09 Å outwards.", "A learned potential (PET-OMat) gave DFT its first guess, and found no other low minimum by pushing the atoms around this vacancy.", "The remaining notes are on the crystal's structure and ground state.", "The ground state's bands, in r²SCAN+rVV10, touch or overlap only slightly, and that functional can close a real gap."]}, "run_times": {"this_property": ["The learned potential PET-OMat, relaxations of a supercell with a vacancy (47 atoms, 1 defect position): 30 s on 16 vCPUs (AMD EPYC).", "r²SCAN+rVV10 relaxation in a fixed cell, 2 runs (12 k-points): 53 s (47 atoms, 6 steps) and 66 s (48 atoms, 7 steps) on 16 vCPUs (AMD EPYC).", "r²SCAN+rVV10 single point, 4 runs: from 14 s (6 atoms, 800 k-points) to 2.5 min (47 atoms, 100 k-points) on 16 vCPUs (AMD EPYC), summing to 5.1 min.", "r²SCAN+rVV10 single point (6 atoms, 96 k-points): 10 s on 4 vCPUs (AMD EPYC).", "Together these used 2.0 vCPU-hours.", "Its runs, timed or not, include those on the perfect crystal, but not any shared ones behind its element's energy."]}}